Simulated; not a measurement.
{"formula": "CeSn3", "space_group": "Pm-3m", "property": "Bader charges", "method": {"name": "r²SCAN, with Bader's analysis of the density", "program": "our DFT code", "known_error": "In our tests on over 100 crystals, our DFT code's and VASP's mean charges of an element differed by 0.01 e in the median, and by about 0.3 e at most, in perchlorates, where our DFT code's match a calculation with all the electrons."}, "notes": ["A Bader charge is not an oxidation state: in a salt it's usually smaller, and in an alloy it also counts how the atoms share the space.", "Our own script averages the atoms' charges, and gives any maximum of the density on a bond between two like atoms of a non-metal or metalloid to those atoms.", "Electrons between the atoms, as in an electride, count as an atom's unless the density has a maximum there.", "The values leave out spin–orbit coupling.", "The remaining notes are on the crystal's structure and ground state.", "r²SCAN leaves the 4f electron of trivalent Ce at the Fermi level, which can make an insulator a metal. A partly filled 4f shell has several states in r²SCAN, and a calculation can end in one that is up to 0.1 eV per atom above the lowest.", "r²SCAN can give a metal moments that are too large, or that the real one lacks, and can choose the wrong order."], "caution": "The crystal's structure or ground state is in some doubt; see the notes after the results.", "values": {"mean_charges_e": {"Ce": 1.31, "Sn": -0.44}, "mean_basin_volumes_Å3": {"Ce": 21.9, "Sn": 28.1}}, "structure": {"cell": {"a": 4.737}, "sites": [["Ce", "1a", 0, 0, 0], ["Sn", "3c", 0, 0.5, 0.5]], "relaxed_in": "r²SCAN", "starting_structure": "a measured one from the Crystallography Open Database"}, "ground_state": {"method": "r²SCAN", "program": "our DFT code", "energy_above_hull_meV_per_atom": 0, "magnetic_order": "ferromagnetic", "kind_of_order_is_decided_in_this_method": false}, "notes_on_the_results": {"notes": ["The remaining notes are on the crystal's structure and ground state.", "The magnetic order is undecided, since the lowest states are too close to rank with confidence.", "A distortion to a lower symmetry strains the crystal by up to 0.8%, which is averaged out in the structure that is given.", "Spin–orbit coupling takes the ground state's density of states at the Fermi level from 0.76 to 0.31 per eV per atom. So large a change may come from a sharp peak, and is then unreliable."]}, "run_times": {"this_property": ["Our DFT code, r²SCAN single point with Bader charges (8 atoms, 1,024 k-points, spin-polarised): 83 s on 16 vCPUs (AMD EPYC)."]}}